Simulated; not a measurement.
{"formula": "Cs3ZnH5", "space_group": "I4/mcm", "property": "point defect", "of": {"defect": "Mn on Zn's site"}, "method": {"name": "DD-RSH-CAM supercell at one k-point, with the atoms held where r²SCAN left them after a search in PBEsol, and corrected for its size", "program": "VASP 6.6.1, with our DFT code for the band gap and the permittivities, and pydefect 0.10.1 for the correction", "known_error": "Only four levels of V to Ni in semiconductors were checked, which were 0.5 eV from measured ones on average and up to 1.2."}, "notes": ["Charges from +3 to −3 were calculated, in a supercell of 72 atoms whose images lie 11.7 Å apart. There, at one mean-value k-point, away from Γ, VASP relaxed 41 defect structures with PBEsol, and then, with r²SCAN, the best at each charge that the defect held. A relaxation stops, often at its first step in the second functional, once it is predicted to gain under 4 meV more in the first or 8 meV in the second, and that gain is counted. One that runs out of steps may have up to 50 meV left. The size correction (after Kumagai and Oba) uses a static permittivity of 8.0 to 8.6 by axis.", "The remaining notes are on the crystal's structure and ground state.", "The gap in r²SCAN is typically 20 to 30% too narrow, by our tests."], "caution": "Some of these results are doubtful; see the notes after them.", "values": {"stable_charges": null, "transition_levels": null}, "structure": {"cell": {"a": 8.246, "c": 12.206}, "sites": [["Cs", "4a", 0, 0, 0.25], ["Cs", "8h", 0.1781, 0.6781, 0], ["Zn", "4b", 0, 0.5, 0.25], ["H", "4c", 0, 0, 0], ["H", "16l", 0.1149, 0.6149, 0.3297]], "relaxed_in": "r²SCAN", "starting_structure": "a calculated one from the Materials Project"}, "ground_state": {"method": "r²SCAN", "program": "our DFT code", "energy_above_hull_meV_per_atom": 0, "magnetic_order": "none"}, "notes_on_the_results": {"notes": ["VASP then ran DD-RSH-CAM on seven of the defect's structures and on the perfect cell, with the atoms held. Those are the states that were stable in r²SCAN or might become so, with any other spin that lay lowest in PBEsol but that neither of the two could hold, and the hybrid hasn't tested any other charge. The valence-band top is the perfect cell's highest level, moved by r²SCAN's step from its k-point to the true top, and the gap of 5.1 eV is DD-RSH-CAM's by our DFT code. DD-RSH-CAM's share of exact exchange falls from 100% at short range to 32% at long range, which is the inverse of the crystal's electronic permittivity, and is half way between at 0.4 Å.", "Its levels in DD-RSH-CAM aren't settled, since not every run finished soundly.", "Counting from the valence-band top, the study from r²SCAN's energies, in HSE06's gap of 3.7 eV, has (+1/0) at 0.30 eV; (0/−1) at 3.50 eV. That puts (+1/0) 3.40 eV and (0/−1) 0.20 eV below HSE06's conduction-band bottom.", "These further numbers aren't settled. By DD-RSH-CAM's own states, at +1, 0, −1, −2 and −3, (+1/0) lies 0.67 eV above the valence-band top, and (0/−1) lies 0.15 eV below the conduction-band bottom. The energy of so spread an electron depends on the cell. At its one k-point, the perfect crystal's lowest empty level lies 0.24 eV above the conduction-band bottom, and the electron gains up to 0.48 eV by exchange with itself."]}, "run_times": {"this_property": ["Our DFT code, r²SCAN DFPT permittivity and Born charges with their ground state (18 atoms, 3×3×3 k-mesh, further k-points of its own for the field's response): 13 s on 16 vCPUs (AMD EPYC).", "Our DFT code, RPA@r²SCAN dielectric matrix at one q-point with its ground state (18 atoms, 1 k-point, 1,731 empty bands, 150 eV screening cutoff): 29 s on 16 vCPUs (AMD EPYC).", "Our DFT code, DD-RSH-CAM single point (18 atoms, 16 k-points): 35 s on 16 vCPUs (AMD EPYC).", "Our DFT code, r²SCAN single point (18 atoms, 3×3×3 k-mesh): 7 s on 4 vCPUs (AMD EPYC).", "Our DFT code, HSE06 single point (18 atoms, 16 k-points): 36 s on 16 vCPUs (AMD EPYC).", "Our DFT code, r²SCAN single point with band energies (18 atoms, 75 k-points, bands at 4 k-points): 10 s on 4 vCPUs (AMD EPYC).", "Our DFT code, r²SCAN DFPT Γ-point phonons, permittivity and Born charges with their ground state (18 atoms, 3×3×3 k-mesh, further k-points of its own for the field's response): 28 s on 16 vCPUs (AMD EPYC).", "pydefect, finite-size charge corrections, 47 runs: 2 to 3 s each on 4 vCPUs, summing to 1.7 min.", "Its runs, timed or not, include those on the perfect crystal, and the semilocal search for the defect's structures."]}}